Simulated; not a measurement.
{"formula": "Ag2Cr2SbS6", "space_group": "C2/m", "property": "shifts of the vibrations at Γ with pressure", "method": {"name": "harmonic modes at Γ, from force constants by displacements in r²SCAN, in cells with 2% less and more volume, with the shape and atoms relaxed, in the same magnetic order", "program": "The DFT code, with our own scripts for the modes and their slopes", "known_error": "We haven't tested a magnet's slopes against measurement, but in 14 insulators without moments, half of 62 measured slopes, all under 10 cm⁻¹ per GPa, were met within 0.4."}, "notes": ["A Grüneisen parameter is −d ln ν/d ln V, and a slope is that times the frequency over the bulk modulus, both at zero pressure and 0 K.", "Under 50 cm⁻¹ neither a Grüneisen parameter nor a slope counts as a value, since a small error in the forces can change them much.", "In our tests, two codes' Grüneisen parameters differed by up to 0.15 for lines above 170 cm⁻¹, and mostly by up to 0.4 for those from 90 to 150, and none under 90 was compared. For a line near 90 cm⁻¹ that pressure softens fast, they were −5.9 and −4.4.", "Polar modes are taken at their transverse frequencies.", "The values leave out spin–orbit coupling.", "The remaining notes are on the crystal's structure and ground state.", "r²SCAN can choose the wrong magnetic order, or give one to a crystal that really has none."], "caution": "Some of these results are doubtful; see the notes after them.", "structure": {"cell": {"a": 6.295, "b": 10.868, "c": 7.588, "beta": 105.7}, "sites": [["Ag", "4g", 0, 0.1767, 0], ["Cr", "4h", 0, 0.3398, 0.5], ["Sb", "2c", 0, 0, 0.5], ["S", "4i", 0.4135, 0, 0.6821], ["S", "8j", 0.1228, 0.1801, 0.3216]], "relaxed_in": "r²SCAN", "starting_structure": "a calculated one from the Alexandria database"}, "values": {"highest_mode_slope_cm-1_per_GPa": 8.7, "highest_mode_gruneisen_parameter": 1.12, "least_gruneisen_parameter_of_modes_from_50_cm-1": -2.0, "modes": [{"frequency_cm-1": 28, "symmetry": "Bg", "allowed_in": "Raman", "gruneisen_parameter": null, "slope_cm-1_per_GPa": null, "kinetic_energy_and_motion": "Ag 99%"}, {"frequency_cm-1": 36, "symmetry": "Ag", "allowed_in": "Raman", "gruneisen_parameter": null, "slope_cm-1_per_GPa": null, "kinetic_energy_and_motion": "Ag 100%"}, {"frequency_cm-1": 51, "symmetry": "Bu", "allowed_in": "infrared", "gruneisen_parameter": -2.0, "slope_cm-1_per_GPa": -2.0, "kinetic_energy_and_motion": "Ag 63%"}, {"frequency_cm-1": 53, "symmetry": "Au", "allowed_in": "infrared", "gruneisen_parameter": -1.4, "slope_cm-1_per_GPa": -1.4, "kinetic_energy_and_motion": "Ag 65%"}, {"frequency_cm-1": 99, "symmetry": "Bu", "allowed_in": "infrared", "gruneisen_parameter": -0.1, "slope_cm-1_per_GPa": -0.3, "kinetic_energy_and_motion": "Sb 55%, S 29%"}, {"frequency_cm-1": 124, "symmetry": "Bg", "allowed_in": "Raman", "gruneisen_parameter": 0.8, "slope_cm-1_per_GPa": 2.1, "kinetic_energy_and_motion": "Ag 82%, S 17%"}, {"frequency_cm-1": 143, "symmetry": "Bu", "allowed_in": "infrared", "gruneisen_parameter": 0.2, "slope_cm-1_per_GPa": 0.7, "kinetic_energy_and_motion": "Sb 42%, S 32%, Ag 16%"}, {"frequency_cm-1": 166, "symmetry": "Au", "allowed_in": "infrared", "gruneisen_parameter": 0.6, "slope_cm-1_per_GPa": 2.0, "kinetic_energy_and_motion": "Sb 58%, S 25%, Cr 17%"}, {"frequency_cm-1": 169, "symmetry": "Bg", "allowed_in": "Raman", "gruneisen_parameter": 0.3, "slope_cm-1_per_GPa": 1.0, "kinetic_energy_and_motion": "Cr 59%, S 40%"}, {"frequency_cm-1": 186, "symmetry": "Bu", "allowed_in": "infrared", "gruneisen_parameter": 1.43, "slope_cm-1_per_GPa": 5.3, "kinetic_energy_and_motion": "S 38%, Cr 28%, Ag 20%"}, {"frequency_cm-1": 195, "symmetry": "Bu", "allowed_in": "infrared", "gruneisen_parameter": 2.12, "slope_cm-1_per_GPa": 8.2, "kinetic_energy_and_motion": "S 63%, Sb 26%"}, {"frequency_cm-1": 233, "symmetry": "Ag", "allowed_in": "Raman", "gruneisen_parameter": 0.07, "slope_cm-1_per_GPa": 0.3, "kinetic_energy_and_motion": "Cr 51%, S 49%"}, {"frequency_cm-1": 236, "symmetry": "Bg", "allowed_in": "Raman", "gruneisen_parameter": 0.62, "slope_cm-1_per_GPa": 2.9, "kinetic_energy_and_motion": "S 100%; stretches Cr–S"}, {"frequency_cm-1": 243, "symmetry": "Ag", "allowed_in": "Raman", "gruneisen_parameter": 1.01, "slope_cm-1_per_GPa": 4.9, "kinetic_energy_and_motion": "S 99%; stretches Cr–S"}, {"frequency_cm-1": 245, "symmetry": "Bg", "allowed_in": "Raman", "gruneisen_parameter": 1.11, "slope_cm-1_per_GPa": 5.4, "kinetic_energy_and_motion": "Cr 63%, S 34%"}, {"frequency_cm-1": 254, "symmetry": "Bu", "allowed_in": "infrared", "gruneisen_parameter": 0.94, "slope_cm-1_per_GPa": 4.7, "kinetic_energy_and_motion": "S 91%"}, {"frequency_cm-1": 261, "symmetry": "Ag", "allowed_in": "Raman", "gruneisen_parameter": 0.62, "slope_cm-1_per_GPa": 3.2, "kinetic_energy_and_motion": "S 100%"}, {"frequency_cm-1": 261, "symmetry": "Au", "allowed_in": "infrared", "gruneisen_parameter": 1.34, "slope_cm-1_per_GPa": 6.9, "kinetic_energy_and_motion": "S 87%"}, {"frequency_cm-1": 270, "symmetry": "Ag", "allowed_in": "Raman", "gruneisen_parameter": 0.89, "slope_cm-1_per_GPa": 4.8, "kinetic_energy_and_motion": "S 100%"}, {"frequency_cm-1": 278, "symmetry": "Au", "allowed_in": "infrared", "gruneisen_parameter": 0.92, "slope_cm-1_per_GPa": 5.0, "kinetic_energy_and_motion": "S 99%; stretches Cr–S"}, {"frequency_cm-1": 290, "symmetry": "Bg", "allowed_in": "Raman", "gruneisen_parameter": 1.04, "slope_cm-1_per_GPa": 6.0, "kinetic_energy_and_motion": "S 60%, Cr 40%; stretches Cr–S"}, {"frequency_cm-1": 300, "symmetry": "Bu", "allowed_in": "infrared", "gruneisen_parameter": 0.66, "slope_cm-1_per_GPa": 3.9, "kinetic_energy_and_motion": "S 64%, Cr 23%"}, {"frequency_cm-1": 303, "symmetry": "Bg", "allowed_in": "Raman", "gruneisen_parameter": 0.92, "slope_cm-1_per_GPa": 5.5, "kinetic_energy_and_motion": "S 66%, Cr 32%; stretches Cr–S"}, {"frequency_cm-1": 309, "symmetry": "Ag", "allowed_in": "Raman", "gruneisen_parameter": 0.75, "slope_cm-1_per_GPa": 4.6, "kinetic_energy_and_motion": "S 53%, Cr 47%; stretches Cr–S"}, {"frequency_cm-1": 309, "symmetry": "Au", "allowed_in": "infrared", "gruneisen_parameter": 0.89, "slope_cm-1_per_GPa": 5.4, "kinetic_energy_and_motion": "Cr 52%, S 48%; stretches Cr–S"}, {"frequency_cm-1": 319, "symmetry": "Bu", "allowed_in": "infrared", "gruneisen_parameter": 1.32, "slope_cm-1_per_GPa": 8.3, "kinetic_energy_and_motion": "Cr 55%, S 43%; stretches Cr–S"}, {"frequency_cm-1": 333, "symmetry": "Au", "allowed_in": "infrared", "gruneisen_parameter": 1.37, "slope_cm-1_per_GPa": 9.0, "kinetic_energy_and_motion": "S 99%; stretches Ag–S"}, {"frequency_cm-1": 371, "symmetry": "Ag", "allowed_in": "Raman", "gruneisen_parameter": 1.16, "slope_cm-1_per_GPa": 8.5, "kinetic_energy_and_motion": "S 99%; stretches Ag–S"}, {"frequency_cm-1": 371, "symmetry": "Bg", "allowed_in": "Raman", "gruneisen_parameter": 1.43, "slope_cm-1_per_GPa": 10.6, "kinetic_energy_and_motion": "S 82%; stretches Ag–S"}, {"frequency_cm-1": 391, "symmetry": "Bu", "allowed_in": "infrared", "gruneisen_parameter": 1.12, "slope_cm-1_per_GPa": 8.7, "kinetic_energy_and_motion": "S 67%, Cr 23%; stretches Cr–S and Ag–S"}], "bulk_modulus_GPa": 50, "percent_change_of_axes_for_1_percent_of_volume": {"a": 0.3, "b": 0.39, "c": 0.81}}, "ground_state": {"method": "r²SCAN", "program": "dft", "energy_above_hull_meV_per_atom": 49, "magnetic_order": "antiferromagnetic"}, "notes_on_the_results": {"notes": ["Those differ slightly, which adds to the error of any difference between the runs, and can by itself fail a check.", "The cell's angles change too, so the axes' changes needn't add up to the volume's. Here their sum is far from it, so a soft shear may set the bulk modulus and the slopes, which are then less sure.", "In its harmonic spectrum, by frozen waves, a mode at Γ or on the zone's boundary is too soft, beside the calculation's noise, to be sure of its frequency or that it's real.", "The remaining notes are on the crystal's structure and ground state.", "Without a U, the gap in r²SCAN of a compound with moments on an open d shell can be several times too narrow."]}, "run_times": {"this_property": ["r²SCAN relaxation in a fixed cell, 9 runs (22 atoms, 80 k-points, spin-polarised): from 52 s (3 steps) to 97 s (5 steps) on 16 vCPUs (AMD EPYC), summing to 11 min.", "r²SCAN finite-difference Γ-point phonons with their ground state (22 atoms, 80 k-points, spin-polarised): 25 min on 16 vCPUs (Intel Xeon).", "r²SCAN finite-difference Γ-point phonons with their ground state, 3 runs (22 atoms, 336 k-points, spin-polarised): 94 min to 3.2 h each on 16 vCPUs, summing to 6.8 h.", "Together these used 117 vCPU-hours."]}}